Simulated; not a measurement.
{"formula": "BiZnO2F", "space_group": "P2_1/m", "property": "orbital make-up of the electronic states", "method": {"name": "r²SCAN+rVV10, with Löwdin's projections of the states", "program": "our DFT code", "known_error": "In our tests on 61 crystals, our DFT code and VASP agreed within 0.05 eV on a centre and 1 point on a share nine times in ten, but another choice of orbitals often changes a share by 10 to 60% of itself, and typically moves a centre by 0.1 eV, or by 0.3 for an early metal's d and 0.7 for a metal's p."}, "notes": ["Our DFT code projects the states on free atoms' orbitals, made orthogonal by Löwdin's method, and our own script averages over energy, so counts and shares are approximate.", "A shell's centre is the mean energy of the middle 80% of its filled states, over all its element's atoms, and its marks are the means around their 10% and 90% points. Its count includes its share of the bonds, so a formally empty shell has one too.", "What a shell has below the lowest energy that is counted, as in the 2s bands of N, O and F, is left out, so its count can be short.", "In our tests against measurement (in arXiv:1505.05245 and arXiv:2007.11150), r²SCAN put the d states of Zn and Cd 1.6 to 3.2 eV too high.", "Energies are from the valence-band top, and states are counted down to −12 eV, or −17 for Bi 6s and Zn 3d. A shell may have gaps between its marks, so its centre is a mean and needn't be a level. Weight in a distant band can pull a mark far out, and the centre too.", "The shares of the highest filled and the lowest empty state are means over any states that are degenerate with them. Those within 0.3 eV can differ, since a flatter band nearby can outweigh that state.", "The rest of the states lies in shells that aren't named, such as most elements' outer s, or in no orbital, as between the atoms. Most metals' empty p shells aren't projected on, so their neighbours' counts and shares take in part of that weight.", "These states are calculated without spin–orbit coupling, which would split Bi 6p.", "The remaining notes are on the crystal's structure and ground state.", "Without spin–orbit coupling, a wide gap in r²SCAN+rVV10 of an oxide of Bi is typically within about 10% of the measured edge of absorption.", "With spin–orbit coupling a gap in r²SCAN+rVV10 is usually too narrow, so it needn't be nearer the real one than the gap without."], "values": {"filled_shells": {"Bi 6s": {"electrons_per_atom": 1.7, "centre_eV": -8.28, "lower_mark_eV": -10.0, "upper_mark_eV": -1.4}, "Bi 6p": {"electrons_per_atom": 1.4, "centre_eV": -3.41, "lower_mark_eV": -5.6, "upper_mark_eV": -1.0}, "Zn 3d": {"electrons_per_atom": 9.9, "centre_eV": -4.28, "lower_mark_eV": -5.4, "upper_mark_eV": -2.1}, "O 2p": {"electrons_per_atom": 5.1, "centre_eV": -2.7, "lower_mark_eV": -5.9, "upper_mark_eV": -0.6}, "F 2p": {"electrons_per_atom": 5.7, "centre_eV": -3.53, "lower_mark_eV": -5.5, "upper_mark_eV": -1.8}}, "shares_within_0.3_eV_of_the_valence_band_top_percent": {"O 2p": 79, "Zn 3d": 17, "Bi 6p": 1, "F 2p": 1, "the rest": 2}, "shares_within_0.3_eV_of_the_conduction_band_bottom_percent": {"Bi 6p": 53, "O 2p": 15, "Bi 6s": 4, "F 2p": 3, "the rest": 25}, "shares_of_the_highest_filled_state_percent": {"O 2p": 83, "Zn 3d": 14, "Bi 6s": 1, "Bi 6p": 1, "the rest": 2}, "shares_of_the_lowest_empty_state_percent": {"Bi 6p": 54, "O 2p": 12, "F 2p": 3, "Bi 6s": 2, "the rest": 28}}, "structure": {"cell": {"a": 4.921, "b": 3.959, "c": 7.356, "beta": 87.54}, "sites": [["Bi", "2e", 0.2444, 0.25, 0.3579], ["Zn", "2e", 0.1312, 0.25, 0.8741], ["O", "2e", 0.9728, 0.25, 0.6133], ["O", "2e", 0.9922, 0.25, 0.1354], ["F", "2e", 0.52, 0.25, 0.8265]], "relaxed_in": "r²SCAN+rVV10", "starting_structure": "a calculated one from the Open Quantum Materials Database"}, "ground_state": {"method": "r²SCAN+rVV10", "program": "our DFT code", "energy_above_hull_meV_per_atom": 73, "magnetic_order": "none"}, "run_times": {"this_property": ["Our DFT code, r²SCAN+rVV10 single point with density of states (10 atoms, 140 k-points, 1,232-point k-mesh for the density of states): 20 s on 16 vCPUs (AMD EPYC)."]}}